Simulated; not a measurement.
{"formula": "Ag3RuCl2F6", "space_group": "C2/m", "property": "electric field gradients and quadrupole couplings", "method": {"name": "r²SCAN", "program": "dft", "known_error": "In our tests on 74 crystals, none a known magnet or with a U, 83 quadrupole couplings lay typically 10% from the measured ones, but small ones can be far off, and in four salts with nearly degenerate d orbitals Fe's Mössbauer splittings were mostly 1.6 to 3 times too large."}, "notes": ["The gradients are for atoms at rest. Vzz is the tensor's principal value of largest size. A coupling is the size of eQVzz/h, for the isotope's tabulated quadrupole moment Q (Stone, IAEA, INDC(NDS)-0833, 2021). A site's number counts its element's sites in the structure's order.", "The gradients are those of the magnetic state, whose order, uneven filling of the orbitals or slight distortion can give a site a gradient or an asymmetry that the structure's symmetry forbids. Where it makes a site's atoms differ, the largest is given. An NQR line leaves out the hyperfine field of that order, which would split it.", "The remaining notes are on the crystal's structure and ground state.", "r²SCAN can choose the wrong magnetic order, or give one to a crystal that really has none."], "caution": "Some of these results are doubtful; see the notes after them.", "values": {"sites": {"Ag1": {"Vzz_1e21_V_per_m2": -8.36, "asymmetry": 0.66}, "Ag2": {"Vzz_1e21_V_per_m2": -10.4, "asymmetry": 0.31}, "Ru": {"Vzz_1e21_V_per_m2": -4.49, "asymmetry": 0.07, "isotope": "101Ru", "quadrupole_coupling_size_MHz": 50.0, "highest_NQR_line_MHz": 15.0}, "Cl": {"Vzz_1e21_V_per_m2": 8.61, "asymmetry": 0.88, "Vzz_axis": "at 46° to its shortest bond (to Ag)", "isotope": "35Cl", "quadrupole_coupling_size_MHz": 17.0, "highest_NQR_line_MHz": 9.54}, "F1": {"Vzz_1e21_V_per_m2": 12.5, "asymmetry": 0.02}, "F2": {"Vzz_1e21_V_per_m2": 13.1, "asymmetry": 0.2}}}, "structure": {"cell": {"a": 13.196, "b": 6.807, "c": 4.591, "beta": 90.65}, "sites": [["Ag", "2a", 0, 0, 0], ["Ag", "4f", 0.25, 0.25, 0.5], ["Ru", "2d", 0, 0.5, 0.5], ["Cl", "4i", 0.1834, 0, 0.1598], ["F", "4i", 0.3836, 0, 0.7328], ["F", "8j", 0.0626, 0.3013, 0.7239]], "relaxed_in": "r²SCAN", "starting_structure": "a calculated one from the Alexandria database"}, "ground_state": {"method": "r²SCAN", "program": "dft", "energy_above_hull_meV_per_atom": 0, "magnetic_order": "antiferromagnetic"}, "notes_on_the_results": {"notes": ["By Löwdin's projections, Cl's p orbital along the axis of Vzz holds 1.77 electrons, and the two across it 1.89 each on average. These counts move charge from anions to cations, so they compare only between sites with like neighbours, and to about 0.03 electron. In our tests an imbalance of under 0.2 electron followed the gradient poorly.", "Where the asymmetry is near 1, Vzz's sign and axis say little.", "The remaining notes are on the crystal's structure and ground state.", "Without a U, the gap in r²SCAN of a compound with moments on an open d shell can be several times too narrow.", "The ground state leaves out spin–orbit coupling, which is strong on Ru, and can change or remove the moments, and with them the order and any gap."]}, "run_times": {"this_property": ["r²SCAN single point with electric field gradients (24 atoms, 96 k-points, spin-polarised): 36 s on 16 vCPUs (Intel Xeon).", "r²SCAN single point (24 atoms, 96 k-points, spin-polarised): 16 s on 16 vCPUs (AMD EPYC).", "Together these used 14 vCPU-minutes."]}}